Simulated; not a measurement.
{"film": "amorphous In–Zn oxide (In:Zn = 1:3)", "defect": "one H in an oxygen vacancy", "method": "Plane-wave PAW DFT in VASP 6.6.1, with the potentials In_d, Ga_d_GW, Zn, O and H, at 450 eV, in a periodic amorphous cell of about 72 metal atoms, made self-consistent at the one k-point (¼, ¼, ¼). Each run begins with a rough one in PBEsol, which in a charged cell gives a BRMIX warning, as it starts from neutral atoms. Every run is a single point at a structure that r²SCAN relaxed in our DFT code, in a cell that a learned potential had quenched. A defect's structure is a minimum from a search about one site. It needn't be the lowest there, nor its charge the stable one. The cell has one defect for about 100 O, and a uniform background cancels any charge. Its O are matched to the perfect film's by the least movement, which also names any vacant site, and a distance from the defect is from the nearest of that site and its H. r²SCAN and LAK are meta-GGAs, and HSE06 is a screened hybrid. A shift is a core electron's binding energy, as XPS sees it, less its element's mean in the perfect cell. An initial-state shift has no hole, and is that of the depth of r²SCAN's 1s level, for the metals too. A shift with the hole comes from the cost in total energy of taking an electron from one atom's O 1s, In 3d, Ga 2p or Zn 2p shell and out of the cell, while the valence electrons relax, without spin, and the atoms and the other core electrons are held. That cost less the 1s level's depth is set against its mean over eight O, or two atoms of that metal, drawn at random from the perfect cell, and the difference is added to the initial-state shift. A defect's cell is aligned with the perfect one on the levels of the half of the atoms that lie furthest from the defect. The atoms described are any hydroxyl's O, the nearest metal to any H on metal and, where electrons are trapped, the nearby metal or pair of metals whose spheres gain most s electrons in r²SCAN. Beside an H, those must also match the metals that hold the electrons in our DFT code. If that leaves no O or no metal, the most changed one is added, which is that within 4 Å whose 1s level the defect moves most, up or down. In, Ga and Zn count as bonded to O within 2.65, 2.35 and 2.5 Å, and to H within 2.45, 2.2 and 2.25, and H to O within 1.3.", "film's_making": "The film is modelled by 7 cubic, periodic and stoichiometric cells of 153 atoms, with no surface and no hydrogen of their own. A learned potential cooled each from a melt, at 30 K/ps from 1,900 to 700 K, at no pressure. Most compositions were cooled more slowly, but those like this one then tend to crystallise. 3 more of this film's cells were dropped for beginning to crystallise. r²SCAN relaxed the cells to zero pressure, though a cube keeps a shear stress of about 1 GPa, and aged them: it put a vacancy (neutral, and +2) or a proton at each O, or a hydride beside each metal atom, relaxed, undid that and relaxed again, and kept any form that was over 0.04 eV lower with no O–O or metal–metal bond. A wider search can still find lower ones. A sputtered or ALD film isn't made so, and its structure may differ.", "known_errors": "An initial-state shift can have the wrong sign beside a defect: in our first 450 or so defects, r²SCAN's hole added 0.4 to 1.0 eV at a hydroxyl, and took 0.3 to 1.0 eV from a metal with trapped electrons, 0.2 ± 0.1 from a hydride's metal and 0.1 ± 0.2 from an O beside a vacancy. Beside a charged defect that was alone, with no free carriers, the shifts would be roughly 0.2 eV higher for each positive charge and lower for each negative one, which can be 100% of them, and that isn't added. The few drawn atoms leave the zero of the shifts with a hole unsure by about 0.04 eV, or 8% of a shift of 0.5 eV. In five defects' cells, a cutoff of 600 eV or four k-points moved r²SCAN's shifts by at most 0.01 eV, or 2% of their mean size. Between gases, such shifts were within about 5% of those of PySCF with all electrons, though each metal had only two or three gases. No larger cell was tried, and no second code has repeated a film.", "lab_check": "Against hydroxyls' measured O 1s shifts in eight crystalline hydroxides and oxyhydroxides, r²SCAN's were 14% (0.16 eV) off on average, mostly too small, which passes our bar of 25%. LAK's and HSE06's were 12% off. In amorphous InGaZnO₄, ZnGa₂O₄ and ZnAl₂O₄, seven separations of O 1s from a metal's line, less the same in that metal's own oxide, were 92% (0.23 eV) off in r²SCAN, which misses that bar, though the sources themselves scatter by 0.1 to 0.3 eV. The shifts of metal–metal bonds in GaSe and InSe had the right sign and were 33% too small, but are too few for a test. No shift at a vacancy or a hydride was checked.", "series": "XPS shifts: single H atoms in oxygen vacancies in amorphous In–Zn oxide (In:Zn = 1:3)", "cell": {"name": "cell 3, site 134", "atoms_with_no_defect": "In18 Zn54 O81", "side_Å": 12.39, "film's_density_g/cm³": 6.03}, "charge": "−1", "hydrogen_is": "H on metal", "metals_about_the_vacant_site_in_the_perfect_film": "InZn3", "atoms_within_4_Å_of_the_defect_or_described_below,_by_their_numbers_in_this_cell,_xyz_in_Å": "the vacant site: -0.24 0.04 -0.55; H 152: 0.00 0.00 0.00; Zn 50: 1.56 -0.34 0.45; Zn 48: 0.03 1.34 -1.90; In 12: -1.61 0.31 1.04; Zn 51: -0.41 -1.08 -2.23; O 143: -1.35 -1.93 0.77; O 82: 0.99 2.38 -0.34; Zn 42: 1.21 2.00 1.52; O 147: 1.60 -0.03 2.33; O 151: 1.16 -2.22 -1.59; Zn 57: 0.22 -2.85 0.09; O 105: -0.57 1.70 2.28; O 80: -2.82 1.43 -0.28; O 136: 3.07 -0.03 -0.65; O 104: 1.73 1.11 -2.83; O 110: 1.95 -2.56 1.05; O 115: -1.51 -2.66 -2.26; Zn 55: -1.86 0.79 -3.59; Zn 45: -2.68 -2.61 -0.64; Zn 20: 2.68 2.22 -1.41; O 97: -0.23 3.23 -2.62; Zn 60: 0.42 0.61 3.78; Zn 68: -2.62 3.00 -1.48; O 120: -3.06 -0.19 2.45", "about_this_form": ["A wider search in r²SCAN has since found a lower form at this site and charge.", "In r²SCAN this form's highest filled level lies over the conduction edge or within 0.3 eV of it, so in a larger cell the band may take its electrons.", "Its H is bonded as at charge +1, and metals nearby trap the two further electrons. Except in Ga-rich films with no In, such forms nearly always lie over their site's form at +1 in HSE06, even with the Fermi level at the conduction edge."], "atoms": [{"line": "O 1s of atom 104", "is": "the most changed O within 4 Å", "neighbours_(and_how_many_O_each_metal_has)": "Zn at 1.90 Å (4 O), Zn at 1.95 Å (3 O), Zn at 2.03 Å (5 O), Zn at 2.06 Å (5 O)", "from_the_defect_Å": 3.19, "in_the_perfect_film": "Zn at 1.93 Å (4 O), Zn at 1.96 Å (5 O), Zn at 1.96 Å (4 O), Zn at 2.03 Å (4 O)", "moved_from_there_Å": 1.4, "initial-state_shift_in_r²SCAN_eV": -0.82, "of_which_the_change_from_the_perfect_film_eV": -0.67, "shift_with_the_hole_eV": {"r²SCAN": -0.9, "LAK": -0.98, "HSE06": -0.98}}, {"line": "Zn 2p of atom 50", "is": "the nearest metal to an H on metal", "neighbours": "O at 1.89, 1.90 and 2.33 Å; H at 1.66 Å; nearest metal Zn at 2.60 Å", "from_the_defect_Å": 1.66, "in_the_perfect_film": "O at 1.91, 1.91 and 1.95 Å; nearest metal Zn at 2.57 Å", "moved_from_there_Å": 0.26, "initial-state_shift_in_r²SCAN_eV": 1.16, "of_which_the_change_from_the_perfect_film_eV": 0.29, "shift_with_the_hole_eV": {"r²SCAN": 0.62, "LAK": 0.58, "HSE06": 0.62}}, {"line": "Zn 2p of atom 51", "is": "a metal with a share of the trapped electrons", "neighbours": "O at 1.93 and 2.04 Å; nearest metal Zn at 2.48 Å", "from_the_defect_Å": 2.03, "in_the_perfect_film": "O at 1.89, 1.93, 2.00 and 2.04 Å; nearest metal Zn at 2.90 Å", "moved_from_there_Å": 0.44, "s_electrons_gained_in_r²SCAN": 0.1, "initial-state_shift_in_r²SCAN_eV": 1.21, "of_which_the_change_from_the_perfect_film_eV": 1.14, "shift_with_the_hole_eV": {"r²SCAN": 0.44, "LAK": 0.39, "HSE06": 0.41}}, {"line": "Zn 2p of atom 48", "is": "a metal with a share of the trapped electrons", "neighbours": "O at 1.95, 2.04 and 2.11 Å; nearest metal Zn at 2.48 Å", "from_the_defect_Å": 1.89, "in_the_perfect_film": "O at 1.94, 1.96, 1.99 and 2.03 Å; nearest metal Zn at 2.90 Å", "moved_from_there_Å": 0.28, "s_electrons_gained_in_r²SCAN": 0.06, "initial-state_shift_in_r²SCAN_eV": 0.71, "of_which_the_change_from_the_perfect_film_eV": 0.42, "shift_with_the_hole_eV": {"r²SCAN": -0.04, "LAK": -0.12, "HSE06": -0.1}}], "other_atoms_within_4_Å": {"columns": "the atom (and its neighbours), its distance from the defect in Å, its initial-state shift in r²SCAN, and the change in that from the perfect film, in eV", "rows": ["In 12 (4 O and 1 H, was 5 O) 1.94 0.54 0.44", "O 143 (InZn3) 2.48 0.47 0.18", "O 82 (Zn4) 2.60 -0.17 -0.35", "Zn 42 (4 O) 2.79 0.35 0.03", "O 147 (Zn5) 2.83 0.06 -0.05", "O 151 (InZn3, was InZn4) 2.85 0.19 0.26", "Zn 57 (4 O) 2.86 0.43 0.12", "O 105 (In2Zn2) 2.90 0.12 0.14", "O 80 (In2Zn2) 2.94 0.12 0.07", "O 136 (In2Zn2) 3.14 -0.06 -0.24", "O 110 (InZn4, was InZn3) 3.38 0.45 0.27", "O 115 (Zn4) 3.45 -0.22 -0.14", "Zn 55 (3 O, was 4 O) 3.52 0.65 0.06", "Zn 45 (4 O) 3.61 -0.04 0.06", "Zn 20 (5 O, was 3 O) 3.73 -0.29 -0.93", "O 97 (Zn4) 3.80 -0.43 -0.36", "Zn 60 (4 O) 3.85 0.15 -0.04", "Zn 68 (4 O) 3.91 0.34 0.08", "O 120 (In2Zn) 3.93 -0.13 0.12"]}, "initial-state_shifts_in_r²SCAN_of_the_cell's_80_O": {"mean_change_from_the_perfect_film_of_the_12_within_4_Å_eV": -0.07, "greatest_eV": {"here": 0.6, "at_the_same_sites_in_the_perfect_film": 0.59}, "number_over_+0.8_eV": {"here": 0, "at_the_same_sites_in_the_perfect_film": 0}}, "rough_addition_to_the_shifts_beside_the_defect_if_it_were_alone,_with_no_background_or_free_carriers,_as_a_point_charge_in_the_film's_calculated_static_permittivity_eV": -0.2, "mean_seconds_for_one_hole_on_16_vCPUs,_with_the_last_two_starting_from_r²SCAN's_orbitals": {"the start in PBEsol": 178, "r²SCAN": 276, "LAK": 425, "HSE06": 1793}, "run_times": ["r²SCAN ground state, with core levels and field gradients, in VASP, 2 runs (153 atoms): 362 to 503 s each on 16 vCPUs (AMD EPYC).", "single points with a core hole in r²SCAN, then LAK, then HSE06, in VASP, 4 runs (153 atoms): 2,380 to 3,259 s each on 16 vCPUs (AMD EPYC, Intel Xeon).", "LAK ground state, with core levels and field gradients, in VASP (153 atoms): 441 s on 16 vCPUs (AMD EPYC).", "HSE06 ground state, with core levels and field gradients, in VASP (153 atoms): 3,315 s on 16 vCPUs (AMD EPYC)."]}